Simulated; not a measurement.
{"material": "amorphous SiO₂/largely crystalline HfO₂ with an oxide layer of 50% Dy and 50% W", "family": "dipole layers between amorphous silica and largely crystalline hafnia", "design": {"dopant": "Dy", "codopant": "W", "share": 50}, "added_cations_1e14_per_cm2": {"Dy": 3.63, "W": 3.63}, "method": "Learned potentials made this structure. NEP89 quenched the two films, and PET-MAD relaxed them, and then, with every mass set to 25 u, melted the middle of the stack at 5000 K, held it at 3200 K for 4.5 ps, cooled it to 1400 K in 9 ps and then to 100 K, and relaxed it. r²SCAN in our DFT code at 500 eV (PAW, Γ point, dipole correction) then relaxed it for up to 12 steps, towards 0.12 eV/Å. Atoms tagged 0 stayed where the potentials put them, and those tagged 2 moved as one body. The undoped stacks' and crystalline oxides' values were calculated beforehand in our DFT code, with the same PAW files. A threshold shift is the vacuum step of a blank, which is the same stack with a layer of HfO₂, less this stack's. The learned potential is poor for open 4f shells, so it melted Y in place of Dy, and only the DFT relaxation tells the two apart. There Dy is trivalent, with its 4f electrons held in the core, so their levels are left out of the gap.", "check_against_measurements": "This method missed its check: for six elements, differences between mean shifts were 0.32 V off, where 0.25 was allowed and predicting no change gives 0.44. That supports a large change's direction, and not its size. The other quantities are unchecked. Measured with Dy alone, in other stacks: about −0.25 V from a 1 nm cap, of which an unknown share reached the interface (Van Elshocht et al., Journal of Vacuum Science and Technology B 27, 209, 2009). No measured shift was compared for W.", "limits": "There is no silicon channel, gate metal or fixed charge, and the layer was put at the interface by hand. The potentials have no explicit long-range electrostatics. PET-MAD's energies favour large dipoles more than r²SCAN's do, so it probably exaggerates differences between layers. The slab's free faces can set its gap. The melt's height is fixed by an assumed volume for each oxide, which the added thickness mostly repeats.", "note": "This is one small glass. Its step scatters from glass to glass by 0.6 to 1.2 V, depending on the layer, so only the mean of many is a prediction. A state's shares are as our DFT code divides it among the atoms, and another division would give other shares.", "caution": "Some of these results are doubtful; see the notes after them.", "zero_of_the_shifts": "The blank only adds HfO₂ to HfO₂, which should shift nothing, yet its vacuum step lies 0.26 ± 0.05 V from that of the stack with no layer, for an unknown cause. So the zero of these shifts is unsure by about that much, and those from the blank were mostly more negative than the measured ones.", "threshold_shift_of_all_cells_V": {"mean": -0.297, "standard_error": 0.073, "cells": 128, "mean_from_the_stack_with_no_layer": -0.032}, "r2SCAN": {"vacuum_step_hafnia_less_silica_eV": -1.694, "slab_gap_eV": 2.973, "highest_filled_state_shares": {"Si": 0.02, "O": 0.95, "Hf": 0.0, "Dy": 0.03, "W": 0.0}, "lowest_empty_state_shares": {"Si": 0.0, "O": 0.36, "Hf": 0.06, "Dy": 0.01, "W": 0.57}, "threshold_shift_V": 0.446, "largest_force_left_eV_per_angstrom": 0.108, "dopants": {"Dy": {"effective_coordination_number": 4.87, "oxygen_bond_angstrom": 2.224, "share_of_its_oxygens_on_Si": 0.5, "share_of_its_oxygens_on_Hf": 0.44}, "W": {"effective_coordination_number": 5.11, "oxygen_bond_angstrom": 1.867, "share_of_its_oxygens_on_Si": 0.29, "share_of_its_oxygens_on_Hf": 0.62}}, "Si_O_Si_bridges": 40, "oxygens_on_one_Si": 16, "O_O_bonds": 0}, "structure_from_the_learned_potentials": {"cell_angstrom": [10.5, 10.5, 30.0], "elements": "Si O O O O O O Si O Si O O Si O Si Si O O O O O O O Si O Si Si Si O Si O O Si O Si O O O Si Si O O O O O O Si Si O O O O O O Si Si O O O O O Si Si O O O O Si O Si O Si Hf O O Hf O O Hf Hf Hf O O Hf O O Hf O O O O O O Hf Hf O O Hf O O O O O O O O Hf O O Hf O O Hf Hf O O Hf O O O O O O Hf O Hf O O O Hf O O O Hf Hf Hf Hf O O O O O Hf Hf Dy O O O W O O O O O W O O O Dy O O Dy O O O W O O W Dy", "tags": "11101010101011101001100101010110001111101001011000011100110100110100000121111222111222112121221211121112111222122122121122212111121221212121222211111111111111111111111111", "positions_angstrom": [[5.796, 6.601, 15.477], [0.133, 9.372, 11.99], [8.719, 1.356, 15.954], [4.388, 4.452, 6.248], [3.387, 5.002, 12.758], [7.135, 4.186, 6.18], [1.84, 10.154, 13.935], [8.097, 5.47, 6.556], [6.448, 3.546, 12.695], [2.338, 1.19, 5.992], [6.414, 1.22, 9.998], [5.652, 2.505, 7.625], [5.644, 7.751, 9.815], [4.162, 7.534, 10.405], [9.94, 0.5, 15.414], [0.326, 8.301, 8.617], [8.482, 10.253, 10.824], [5.387, 7.601, 8.225], [7.51, 8.94, 7.158], [10.042, 0.814, 13.767], [5.973, 5.144, 16.137], [2.685, 3.723, 7.96], [7.8, 0.941, 7.749], [0.709, 0.083, 12.854], [9.202, 10.196, 5.603], [7.788, 4.098, 12.036], [0.176, 9.542, 5.934], [2.071, 5.915, 12.671], [9.549, 5.746, 5.855], [3.027, 0.943, 11.283], [6.656, 6.882, 14.105], [5.148, 8.707, 5.963], [6.307, 1.23, 8.397], [0.181, 9.492, 7.549], [9.28, 8.9, 11.198], [3.23, 0.413, 17.198], [8.327, 5.464, 12.694], [2.153, 7.363, 11.905], [7.301, 5.294, 9.281], [5.132, 10.328, 6.22], [0.865, 5.051, 12.069], [1.743, 5.409, 6.02], [5.978, 4.854, 8.461], [1.737, 8.45, 9.467], [0.517, 6.892, 7.827], [3.232, 1.66, 9.835], [2.758, 8.287, 10.727], [0.481, 6.482, 6.253], [0.49, 7.967, 5.467], [2.345, 2.781, 5.534], [3.814, 0.568, 5.674], [6.167, 9.152, 10.422], [9.677, 8.204, 9.776], [9.483, 8.787, 17.959], [2.765, 4.144, 6.389], [6.256, 7.944, 6.895], [6.827, 6.634, 10.094], [6.656, 0.377, 12.544], [8.501, 5.274, 8.131], [8.855, 2.919, 12.392], [6.557, 0.323, 5.557], [7.849, 10.387, 6.488], [6.87, 10.499, 11.014], [8.416, 8.002, 12.242], [1.267, 0.123, 5.362], [0.907, 2.724, 9.462], [5.297, 0.058, 7.845], [2.272, 2.344, 8.705], [1.971, 1.234, 7.575], [5.749, 4.013, 7.071], [7.004, 6.656, 6.276], [8.127, 6.888, 13.401], [9.927, 2.243, 24.203], [4.483, 0.711, 20.393], [1.804, 4.025, 20.906], [0.439, 5.713, 20.52], [9.826, 0.364, 20.172], [3.529, 3.992, 24.629], [2.086, 7.49, 23.108], [4.677, 5.74, 24.195], [3.085, 4.136, 19.085], [9.539, 9.432, 15.447], [4.248, 5.851, 18.96], [9.925, 5.742, 24.211], [5.927, 5.741, 22.61], [5.969, 0.49, 24.577], [0.404, 2.227, 20.454], [7.188, 3.93, 20.921], [8.777, 7.493, 24.638], [9.754, 7.582, 20.469], [8.78, 0.499, 24.637], [1.759, 9.238, 19.09], [8.778, 3.991, 24.633], [4.676, 9.238, 24.201], [0.396, 9.251, 20.561], [0.676, 9.235, 22.626], [4.191, 10.06, 15.116], [6.123, 3.311, 16.953], [7.005, 5.649, 19.138], [0.72, 3.994, 24.576], [4.518, 7.583, 20.748], [3.926, 1.658, 12.352], [6.316, 0.522, 17.206], [3.204, 9.239, 22.814], [7.043, 7.498, 20.948], [3.091, 9.823, 11.213], [3.046, 7.497, 19.296], [8.456, 2.243, 22.814], [0.72, 0.492, 24.576], [7.342, 7.492, 23.104], [1.76, 0.499, 20.999], [3.529, 7.49, 24.628], [9.928, 9.242, 24.213], [5.584, 5.792, 20.521], [8.455, 9.244, 22.826], [3.201, 5.741, 22.812], [5.07, 9.608, 16.961], [0.683, 2.241, 22.62], [0.649, 6.965, 16.538], [6.979, 0.515, 20.938], [0.675, 5.745, 22.624], [3.208, 2.239, 22.819], [5.97, 3.997, 24.576], [5.766, 2.268, 20.549], [3.529, 0.488, 24.632], [5.778, 9.285, 20.488], [5.929, 2.53, 15.16], [1.927, 2.247, 19.045], [9.47, 2.487, 18.929], [7.343, 0.493, 23.109], [1.794, 7.461, 20.991], [8.454, 5.743, 22.823], [5.969, 7.487, 24.572], [8.208, 7.374, 19.132], [7.34, 3.994, 23.104], [2.884, 0.436, 19.235], [4.676, 2.24, 24.208], [4.356, 9.24, 18.867], [5.93, 2.247, 22.625], [4.534, 3.928, 20.602], [0.719, 7.493, 24.586], [5.93, 9.236, 22.619], [2.091, 3.99, 23.103], [2.092, 0.489, 23.105], [4.462, 3.342, 13.514], [1.708, 6.361, 14.263], [0.888, 0.676, 16.119], [8.062, 3.988, 17.46], [8.376, 4.014, 19.252], [8.268, 6.807, 17.045], [9.77, 3.959, 20.784], [6.914, 2.477, 18.915], [3.039, 7.735, 17.104], [2.98, 2.18, 14.933], [2.554, 6.433, 15.916], [7.839, 4.263, 10.412], [2.636, 4.89, 16.698], [9.201, 7.09, 14.604], [0.266, 3.217, 11.342], [9.465, 5.559, 19.028], [1.754, 5.813, 19.023], [8.186, 0.56, 18.429], [4.449, 3.109, 18.012], [5.915, 7.919, 16.402], [4.181, 6.542, 15.048], [9.581, 7.771, 16.34], [7.07, 9.088, 18.958], [1.392, 1.214, 11.858], [2.694, 0.548, 15.4], [7.53, 1.751, 13.876]]}, "structure_after_r2SCAN": {"cell_angstrom": [10.5, 10.5, 30.0], "elements": "Si O O O O O O Si O Si O O Si O Si Si O O O O O O O Si O Si Si Si O Si O O Si O Si O O O Si Si O O O O O O Si Si O O O O O O Si Si O O O O O Si Si O O O O Si O Si O Si Hf O O Hf O O Hf Hf Hf O O Hf O O Hf O O O O O O Hf Hf O O Hf O O O O O O O O Hf O O Hf O O Hf Hf O O Hf O O O O O O Hf O Hf O O O Hf O O O Hf Hf Hf Hf O O O O O Hf Hf Dy O O O W O O O O O W O O O Dy O O Dy O O O W O O W Dy", "tags": "11101010101011101001100101010110001111101001011000011100110100110100000121111222111222112121221211121112111222122122121122212111121221212121222211111111111111111111111111", "positions_angstrom": [[5.731, 6.73, 15.369], [0.112, 9.395, 11.933], [8.766, 1.236, 15.879], [4.388, 4.452, 6.248], [3.338, 5.014, 12.574], [7.135, 4.186, 6.18], [1.875, 10.172, 13.81], [8.097, 5.47, 6.556], [6.411, 3.484, 12.535], [2.338, 1.19, 5.992], [6.396, 1.221, 9.999], [5.652, 2.505, 7.625], [5.645, 7.741, 9.812], [4.162, 7.516, 10.398], [10.029, 0.48, 15.274], [0.326, 8.301, 8.617], [8.474, 10.273, 10.765], [5.387, 7.601, 8.225], [7.51, 8.94, 7.158], [10.115, 0.921, 13.661], [5.858, 5.293, 16.09], [2.685, 3.723, 7.96], [7.8, 0.941, 7.749], [0.727, 0.109, 12.752], [9.202, 10.196, 5.603], [7.762, 4.073, 11.952], [0.176, 9.542, 5.934], [2.021, 5.922, 12.549], [9.549, 5.746, 5.855], [3.056, 0.937, 11.223], [6.637, 6.943, 14.02], [5.148, 8.707, 5.963], [6.307, 1.23, 8.397], [0.181, 9.492, 7.549], [9.262, 8.92, 11.146], [3.307, 0.634, 16.973], [8.225, 5.461, 12.595], [2.12, 7.398, 11.862], [7.304, 5.29, 9.265], [5.132, 10.328, 6.22], [0.796, 5.093, 11.943], [1.743, 5.409, 6.02], [5.978, 4.854, 8.461], [1.742, 8.468, 9.439], [0.517, 6.892, 7.827], [3.277, 1.675, 9.796], [2.766, 8.293, 10.688], [0.481, 6.482, 6.253], [0.49, 7.967, 5.467], [2.345, 2.781, 5.534], [3.814, 0.568, 5.674], [6.165, 9.143, 10.418], [9.667, 8.196, 9.751], [9.524, 8.913, 17.665], [2.765, 4.144, 6.389], [6.256, 7.944, 6.895], [6.819, 6.614, 10.098], [6.674, 0.35, 12.537], [8.501, 5.274, 8.131], [8.833, 2.927, 12.38], [6.557, 0.323, 5.557], [7.849, 10.387, 6.488], [6.866, 10.496, 10.995], [8.374, 8.024, 12.161], [1.267, 0.123, 5.362], [0.904, 2.708, 9.453], [5.297, 0.058, 7.845], [2.272, 2.344, 8.705], [1.971, 1.234, 7.575], [5.749, 4.013, 7.071], [7.004, 6.656, 6.276], [8.088, 6.891, 13.289], [9.855, 2.519, 23.928], [4.437, 0.932, 20.189], [1.747, 4.275, 20.646], [0.377, 6.004, 20.251], [9.796, 0.612, 19.876], [3.457, 4.268, 24.354], [2.015, 7.767, 22.833], [4.606, 6.016, 23.921], [3.057, 4.376, 18.931], [9.744, 9.393, 15.119], [4.221, 6.088, 18.722], [9.853, 6.019, 23.936], [5.855, 6.017, 22.336], [5.897, 0.766, 24.302], [0.383, 2.482, 20.181], [7.144, 4.181, 20.636], [8.705, 7.77, 24.363], [9.704, 7.852, 20.193], [8.709, 0.775, 24.362], [1.758, 9.508, 18.828], [8.706, 4.267, 24.358], [4.604, 9.514, 23.926], [0.374, 9.508, 20.281], [0.605, 9.512, 22.351], [4.28, 10.277, 14.908], [6.101, 3.444, 16.834], [6.982, 5.896, 18.888], [0.648, 4.27, 24.301], [4.472, 7.853, 20.5], [3.939, 1.638, 12.316], [6.285, 0.873, 16.999], [3.133, 9.515, 22.539], [6.999, 7.785, 20.665], [3.119, 9.823, 11.159], [3.02, 7.754, 19.048], [8.384, 2.52, 22.539], [0.649, 0.769, 24.301], [7.27, 7.769, 22.829], [1.705, 0.768, 20.725], [3.457, 7.767, 24.353], [9.856, 9.518, 23.938], [5.546, 6.074, 20.262], [8.383, 9.521, 22.552], [3.129, 6.017, 22.537], [5.13, 9.867, 16.767], [0.612, 2.518, 22.345], [0.622, 6.892, 16.409], [6.921, 0.778, 20.666], [0.603, 6.022, 22.349], [3.136, 2.516, 22.544], [5.898, 4.274, 24.301], [5.66, 2.556, 20.215], [3.458, 0.765, 24.357], [5.756, 9.572, 20.221], [5.924, 2.711, 15.026], [1.91, 2.508, 18.793], [9.515, 2.779, 18.647], [7.271, 0.77, 22.834], [1.734, 7.742, 20.723], [8.382, 6.02, 22.548], [5.897, 7.763, 24.297], [8.152, 7.629, 18.853], [7.268, 4.27, 22.829], [2.878, 0.704, 18.981], [4.604, 2.517, 23.933], [4.34, 9.482, 18.62], [5.858, 2.523, 22.351], [4.474, 4.253, 20.478], [0.647, 7.769, 24.311], [5.858, 9.513, 22.344], [2.019, 4.267, 22.828], [2.02, 0.766, 22.83], [4.446, 3.402, 13.371], [1.674, 6.29, 14.157], [0.955, 0.718, 15.999], [8.027, 4.179, 17.204], [8.367, 4.261, 19.012], [8.166, 7.017, 16.792], [9.72, 4.225, 20.531], [7.0, 2.68, 18.715], [2.956, 7.865, 16.868], [2.888, 2.338, 14.73], [2.535, 6.465, 15.784], [7.863, 4.218, 10.342], [2.744, 4.942, 16.624], [9.226, 7.035, 14.434], [0.245, 3.203, 11.324], [9.435, 5.815, 18.752], [1.733, 6.066, 18.813], [8.215, 0.812, 18.163], [4.552, 3.141, 18.167], [5.817, 8.096, 16.225], [4.137, 6.632, 14.872], [9.614, 7.8, 16.12], [7.033, 9.354, 18.64], [1.422, 1.218, 11.751], [2.73, 0.676, 15.186], [7.509, 1.775, 13.821]]}, "notes_on_the_results": {"known_limit": "Where our DFT code holds a lanthanide's 4f shell in the core, it uses pslibrary's PAW files with an added f projector. That projector was set by agreement with VASP, so a repeat in VASP isn't wholly independent. "}, "run_times": ["melt and quench of 2 cells with the learned potential PET-MAD, 64 runs (170 atoms): 2,054 to 5,430 s each on 4 vCPUs (AMD EPYC, Intel Xeon).", "r²SCAN relaxation in our DFT code, 128 runs (170 atoms): 115 to 960 s each on 16 vCPUs (AMD EPYC, Intel Xeon).", "HSE06 single point in our DFT code, 4 runs (170 atoms): 704 to 1,156 s each on 16 vCPUs (AMD EPYC, Intel Xeon)."]}